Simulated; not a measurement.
{"formula": "BaCa3S4", "space_group": "P6_3/mmc", "property": "electric field gradients and quadrupole couplings", "method": {"name": "r²SCAN+rVV10", "program": "dft", "known_error": "In our tests on 74 crystals, 83 quadrupole couplings of various elements lay typically 10% from the measured ones, and within 25% four times in five, though small ones can be far off."}, "notes": ["The gradients are for atoms at rest. Vzz is the tensor's principal value of largest size. A coupling is the size of eQVzz/h, for the isotope's tabulated quadrupole moment Q (Stone, IAEA, INDC(NDS)-0833, 2021). A site's number counts its element's sites in the structure's order.", "The remaining notes are on the crystal's structure and ground state.", "The gap in r²SCAN+rVV10 is typically 20 to 30% too narrow, by our tests."], "structure": {"cell": {"a": 4.103, "c": 27.334}, "sites": [["Ba", "2c", "1/3", "2/3", 0.25], ["Ca", "2a", 0, 0, 0], ["Ca", "4f", "1/3", "2/3", 0.6179], ["S", "4e", 0, 0, 0.1765], ["S", "4f", "1/3", "2/3", 0.059]], "relaxed_in": "r²SCAN+rVV10", "starting_structure": "a calculated one from the Alexandria database"}, "values": {"sites": {"Ba": {"Vzz_1e21_V_per_m2": -14.6, "asymmetry": 0.0, "isotope": "137Ba", "quadrupole_coupling_size_MHz": 83.4, "highest_NQR_line_MHz": 41.7}, "Ca1": {"Vzz_1e21_V_per_m2": 0.35, "asymmetry": 0.0, "isotope": "43Ca", "quadrupole_coupling_size_MHz": 0.341, "highest_NQR_line_MHz": 0.073}, "Ca2": {"Vzz_1e21_V_per_m2": 0.29, "asymmetry": 0.0, "isotope": "43Ca", "quadrupole_coupling_size_MHz": 0.291, "highest_NQR_line_MHz": 0.062}, "S1": {"Vzz_1e21_V_per_m2": 0.38, "asymmetry": 0.0, "Vzz_axis": "along c", "isotope": "33S", "quadrupole_coupling_size_MHz": 0.637, "highest_NQR_line_MHz": 0.319}, "S2": {"Vzz_1e21_V_per_m2": -0.68, "asymmetry": 0.0, "Vzz_axis": "along c", "isotope": "33S", "quadrupole_coupling_size_MHz": 1.14, "highest_NQR_line_MHz": 0.572}}}, "ground_state": {"method": "r²SCAN+rVV10", "program": "dft", "energy_above_hull_meV_per_atom": 40, "magnetic_order": "none"}, "notes_on_the_results": {"notes": ["By Löwdin's projections, S1's p orbital along the axis of Vzz holds 1.61 electrons, and the two across it 1.63 each on average; S2's p orbital along the axis of Vzz holds 1.67 electrons, and the two across it 1.66 each on average. These counts move charge from anions to cations, so they compare only between sites with like neighbours, and to about 0.03 electron. In our tests an imbalance of under 0.2 electron followed the gradient poorly."]}, "run_times": {"this_property": ["r²SCAN+rVV10 single point with electric field gradients (16 atoms, 162 k-points): 21 s on 4 vCPUs (AMD EPYC).", "r²SCAN+rVV10 single point (16 atoms, 162 k-points): 33 s on 4 vCPUs (AMD EPYC).", "Together these used 3.6 vCPU-minutes."]}}